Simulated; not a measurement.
{"formula": "Bi3IrO7", "space_group": "Cmcm", "property": "shifts of the vibrations at Γ with pressure", "method": {"name": "harmonic modes at Γ, from force constants by displacements in r²SCAN, in cells with 2% less and more volume, with the shape and atoms relaxed, in the same magnetic order", "program": "The DFT code, with our own scripts for the modes and their slopes", "known_error": "In our only test on a metal, Sb, the slope was nearly twice the measured one, while in 14 insulators without moments, half of 62 measured slopes, all under 10 cm⁻¹ per GPa, were met within 0.4."}, "notes": ["A Grüneisen parameter is −d ln ν/d ln V, and a slope is that times the frequency over the bulk modulus, both at zero pressure and 0 K.", "A line whose frequency is imaginary or zero is given no shift.", "Under 50 cm⁻¹ neither a Grüneisen parameter nor a slope counts as a value, since a small error in the forces can change them much.", "In our tests, two codes' Grüneisen parameters differed by up to 0.15 for lines above 170 cm⁻¹, and mostly by up to 0.4 for those from 90 to 150, and none under 90 was compared. For a line near 90 cm⁻¹ that pressure softens fast, they were −5.9 and −4.4.", "A negative frequency is an imaginary one.", "The k-points can move a metal's low modes far: in our tests a denser mesh raised one by half in one metal, and made a large imaginary one real in another.", "Wavevectors q are in the reciprocal axes of the conventional cell. After ≡ comes the shortest equivalent one.", "The vibrations are calculated without spin–orbit coupling, which can shift them with such heavy atoms.", "The remaining notes are on the crystal's structure and ground state.", "Without a U, r²SCAN can turn an insulating oxide or halide with moments into a metal.", "r²SCAN can give a metal moments that are too large, or that the real one lacks, and can choose the wrong order."], "caution": "Some of these results are doubtful; see the notes after them.", "structure": {"cell": {"a": 7.701, "b": 10.678, "c": 7.5}, "sites": [["Bi", "4a", 0, 0, 0], ["Bi", "8g", 0.2352, 0.2634, 0.25], ["Ir", "4b", 0, 0.5, 0], ["O", "4c", 0, 0.137, 0.25], ["O", "4c", 0, 0.4407, 0.25], ["O", "4c", 0, 0.8629, 0.25], ["O", "16h", 0.1918, 0.3781, 0.5308]], "relaxed_in": "r²SCAN", "starting_structure": "a calculated one from the Alexandria database"}, "values": {"highest_mode_slope_cm-1_per_GPa": null, "highest_mode_gruneisen_parameter": null, "least_gruneisen_parameter_of_modes_from_50_cm-1": null, "modes": [{"frequency_cm-1": -96, "symmetry": "B1u", "allowed_in": "infrared", "gruneisen_parameter": null, "slope_cm-1_per_GPa": null, "kinetic_energy_and_motion": "O 83%, Bi 17%"}, {"frequency_cm-1": -54, "symmetry": "B3u", "allowed_in": "infrared", "gruneisen_parameter": null, "slope_cm-1_per_GPa": null, "kinetic_energy_and_motion": "Bi 83%"}, {"frequency_cm-1": -35, "symmetry": "B1u", "allowed_in": "infrared", "gruneisen_parameter": null, "slope_cm-1_per_GPa": null, "kinetic_energy_and_motion": "Bi 69%, O 30%"}, {"frequency_cm-1": -24, "symmetry": "Au", "allowed_in": "neither Raman nor infrared", "gruneisen_parameter": null, "slope_cm-1_per_GPa": null, "kinetic_energy_and_motion": "Bi 97%"}, {"frequency_cm-1": 38, "symmetry": "B2u", "allowed_in": "infrared", "gruneisen_parameter": null, "slope_cm-1_per_GPa": null, "kinetic_energy_and_motion": "Bi 41%, O 30%, Ir 28%"}, {"frequency_cm-1": 63, "symmetry": "Au", "allowed_in": "neither Raman nor infrared", "gruneisen_parameter": null, "slope_cm-1_per_GPa": null, "kinetic_energy_and_motion": "Bi 98%"}, {"frequency_cm-1": 63, "symmetry": "B1g", "allowed_in": "Raman", "gruneisen_parameter": null, "slope_cm-1_per_GPa": null, "kinetic_energy_and_motion": "Bi 99%"}, {"frequency_cm-1": 85, "symmetry": "B1u", "allowed_in": "infrared", "gruneisen_parameter": null, "slope_cm-1_per_GPa": null, "kinetic_energy_and_motion": "Bi 45%, Ir 40%"}, {"frequency_cm-1": 86, "symmetry": "Ag", "allowed_in": "Raman", "gruneisen_parameter": null, "slope_cm-1_per_GPa": null, "kinetic_energy_and_motion": "Bi 99%"}, {"frequency_cm-1": 87, "symmetry": "B1g", "allowed_in": "Raman", "gruneisen_parameter": null, "slope_cm-1_per_GPa": null, "kinetic_energy_and_motion": "Bi 95%"}, {"frequency_cm-1": 90, "symmetry": "B1u", "allowed_in": "infrared", "gruneisen_parameter": null, "slope_cm-1_per_GPa": null, "kinetic_energy_and_motion": "Bi 60%, O 22%, Ir 18%"}, {"frequency_cm-1": 99, "symmetry": "B2g", "allowed_in": "Raman", "gruneisen_parameter": null, "slope_cm-1_per_GPa": null, "kinetic_energy_and_motion": "O 96%"}, {"frequency_cm-1": 107, "symmetry": "B3u", "allowed_in": "infrared", "gruneisen_parameter": null, "slope_cm-1_per_GPa": null, "kinetic_energy_and_motion": "Bi 85%"}, {"frequency_cm-1": 114, "symmetry": "B2u", "allowed_in": "infrared", "gruneisen_parameter": null, "slope_cm-1_per_GPa": null, "kinetic_energy_and_motion": "Bi 63%, O 30%"}, {"frequency_cm-1": 114, "symmetry": "B1u", "allowed_in": "infrared", "gruneisen_parameter": null, "slope_cm-1_per_GPa": null, "kinetic_energy_and_motion": "O 61%, Bi 38%"}, {"frequency_cm-1": 125, "symmetry": "B3u", "allowed_in": "infrared", "gruneisen_parameter": null, "slope_cm-1_per_GPa": null, "kinetic_energy_and_motion": "Bi 55%, Ir 25%, O 20%"}, {"frequency_cm-1": 128, "symmetry": "Au", "allowed_in": "neither Raman nor infrared", "gruneisen_parameter": null, "slope_cm-1_per_GPa": null, "kinetic_energy_and_motion": "Ir 68%, O 29%"}, {"frequency_cm-1": 136, "symmetry": "B2g", "allowed_in": "Raman", "gruneisen_parameter": null, "slope_cm-1_per_GPa": null, "kinetic_energy_and_motion": "Bi 95%"}, {"frequency_cm-1": 137, "symmetry": "B3g", "allowed_in": "Raman", "gruneisen_parameter": null, "slope_cm-1_per_GPa": null, "kinetic_energy_and_motion": "Bi 99%"}, {"frequency_cm-1": 145, "symmetry": "B2u", "allowed_in": "infrared", "gruneisen_parameter": null, "slope_cm-1_per_GPa": null, "kinetic_energy_and_motion": "Bi 86%"}, {"frequency_cm-1": 151, "symmetry": "Ag", "allowed_in": "Raman", "gruneisen_parameter": null, "slope_cm-1_per_GPa": null, "kinetic_energy_and_motion": "Bi 93%"}, {"frequency_cm-1": 153, "symmetry": "B1g", "allowed_in": "Raman", "gruneisen_parameter": null, "slope_cm-1_per_GPa": null, "kinetic_energy_and_motion": "O 96%"}, {"frequency_cm-1": 153, "symmetry": "B1u", "allowed_in": "infrared", "gruneisen_parameter": null, "slope_cm-1_per_GPa": null, "kinetic_energy_and_motion": "Ir 72%, O 25%"}, {"frequency_cm-1": 160, "symmetry": "B2u", "allowed_in": "infrared", "gruneisen_parameter": null, "slope_cm-1_per_GPa": null, "kinetic_energy_and_motion": "Bi 50%, O 46%"}, {"frequency_cm-1": 181, "symmetry": "B2u", "allowed_in": "infrared", "gruneisen_parameter": null, "slope_cm-1_per_GPa": null, "kinetic_energy_and_motion": "Bi 72%, O 15%"}, {"frequency_cm-1": 188, "symmetry": "B2u", "allowed_in": "infrared", "gruneisen_parameter": null, "slope_cm-1_per_GPa": null, "kinetic_energy_and_motion": "Ir 81%"}, {"frequency_cm-1": 246, "symmetry": "B1g", "allowed_in": "Raman", "gruneisen_parameter": null, "slope_cm-1_per_GPa": null, "kinetic_energy_and_motion": "O 100%"}, {"frequency_cm-1": 251, "symmetry": "Ag", "allowed_in": "Raman", "gruneisen_parameter": null, "slope_cm-1_per_GPa": null, "kinetic_energy_and_motion": "O 94%"}, {"frequency_cm-1": 254, "symmetry": "B3u", "allowed_in": "infrared", "gruneisen_parameter": null, "slope_cm-1_per_GPa": null, "kinetic_energy_and_motion": "O 95%"}, {"frequency_cm-1": 259, "symmetry": "B2u", "allowed_in": "infrared", "gruneisen_parameter": null, "slope_cm-1_per_GPa": null, "kinetic_energy_and_motion": "O 76%"}, {"frequency_cm-1": 279, "symmetry": "B1u", "allowed_in": "infrared", "gruneisen_parameter": null, "slope_cm-1_per_GPa": null, "kinetic_energy_and_motion": "O 85%"}, {"frequency_cm-1": 280, "symmetry": "B1g", "allowed_in": "Raman", "gruneisen_parameter": null, "slope_cm-1_per_GPa": null, "kinetic_energy_and_motion": "O 98%"}, {"frequency_cm-1": 285, "symmetry": "B3g", "allowed_in": "Raman", "gruneisen_parameter": null, "slope_cm-1_per_GPa": null, "kinetic_energy_and_motion": "O 100%"}, {"frequency_cm-1": 291, "symmetry": "Ag", "allowed_in": "Raman", "gruneisen_parameter": null, "slope_cm-1_per_GPa": null, "kinetic_energy_and_motion": "O 99%"}, {"frequency_cm-1": 298, "symmetry": "B3u", "allowed_in": "infrared", "gruneisen_parameter": null, "slope_cm-1_per_GPa": null, "kinetic_energy_and_motion": "O 95%"}, {"frequency_cm-1": 305, "symmetry": "Au", "allowed_in": "neither Raman nor infrared", "gruneisen_parameter": null, "slope_cm-1_per_GPa": null, "kinetic_energy_and_motion": "O 95%"}, {"frequency_cm-1": 312, "symmetry": "B2u", "allowed_in": "infrared", "gruneisen_parameter": null, "slope_cm-1_per_GPa": null, "kinetic_energy_and_motion": "O 93%"}, {"frequency_cm-1": 323, "symmetry": "B3g", "allowed_in": "Raman", "gruneisen_parameter": null, "slope_cm-1_per_GPa": null, "kinetic_energy_and_motion": "O 100%"}, {"frequency_cm-1": 330, "symmetry": "Ag", "allowed_in": "Raman", "gruneisen_parameter": null, "slope_cm-1_per_GPa": null, "kinetic_energy_and_motion": "O 100%"}, {"frequency_cm-1": 334, "symmetry": "Ag", "allowed_in": "Raman", "gruneisen_parameter": null, "slope_cm-1_per_GPa": null, "kinetic_energy_and_motion": "O 100%"}, {"frequency_cm-1": 334, "symmetry": "B2g", "allowed_in": "Raman", "gruneisen_parameter": null, "slope_cm-1_per_GPa": null, "kinetic_energy_and_motion": "O 99%"}, {"frequency_cm-1": 349, "symmetry": "B3g", "allowed_in": "Raman", "gruneisen_parameter": null, "slope_cm-1_per_GPa": null, "kinetic_energy_and_motion": "O 100%"}, {"frequency_cm-1": 354, "symmetry": "B1g", "allowed_in": "Raman", "gruneisen_parameter": null, "slope_cm-1_per_GPa": null, "kinetic_energy_and_motion": "O 100%"}, {"frequency_cm-1": 360, "symmetry": "Au", "allowed_in": "neither Raman nor infrared", "gruneisen_parameter": null, "slope_cm-1_per_GPa": null, "kinetic_energy_and_motion": "O 77%, Ir 21%"}, {"frequency_cm-1": 364, "symmetry": "B3u", "allowed_in": "infrared", "gruneisen_parameter": null, "slope_cm-1_per_GPa": null, "kinetic_energy_and_motion": "O 88%"}, {"frequency_cm-1": 368, "symmetry": "B1u", "allowed_in": "infrared", "gruneisen_parameter": null, "slope_cm-1_per_GPa": null, "kinetic_energy_and_motion": "O 81%, Ir 18%"}, {"frequency_cm-1": 394, "symmetry": "B3g", "allowed_in": "Raman", "gruneisen_parameter": null, "slope_cm-1_per_GPa": null, "kinetic_energy_and_motion": "O 99%"}, {"frequency_cm-1": 408, "symmetry": "B3u", "allowed_in": "infrared", "gruneisen_parameter": null, "slope_cm-1_per_GPa": null, "kinetic_energy_and_motion": "O 87%"}, {"frequency_cm-1": 419, "symmetry": "B2u", "allowed_in": "infrared", "gruneisen_parameter": null, "slope_cm-1_per_GPa": null, "kinetic_energy_and_motion": "O 96%"}, {"frequency_cm-1": 423, "symmetry": "B2u", "allowed_in": "infrared", "gruneisen_parameter": null, "slope_cm-1_per_GPa": null, "kinetic_energy_and_motion": "O 81%, Ir 18%; stretches Ir–O"}, {"frequency_cm-1": 435, "symmetry": "B1g", "allowed_in": "Raman", "gruneisen_parameter": null, "slope_cm-1_per_GPa": null, "kinetic_energy_and_motion": "O 100%"}, {"frequency_cm-1": 438, "symmetry": "B3u", "allowed_in": "infrared", "gruneisen_parameter": null, "slope_cm-1_per_GPa": null, "kinetic_energy_and_motion": "O 96%"}, {"frequency_cm-1": 460, "symmetry": "Ag", "allowed_in": "Raman", "gruneisen_parameter": null, "slope_cm-1_per_GPa": null, "kinetic_energy_and_motion": "O 100%"}, {"frequency_cm-1": 505, "symmetry": "B1u", "allowed_in": "infrared", "gruneisen_parameter": null, "slope_cm-1_per_GPa": null, "kinetic_energy_and_motion": "O 90%; stretches Ir–O"}, {"frequency_cm-1": 510, "symmetry": "B2u", "allowed_in": "infrared", "gruneisen_parameter": null, "slope_cm-1_per_GPa": null, "kinetic_energy_and_motion": "O 94%; stretches Ir–O"}, {"frequency_cm-1": 514, "symmetry": "B3u", "allowed_in": "infrared", "gruneisen_parameter": null, "slope_cm-1_per_GPa": null, "kinetic_energy_and_motion": "O 99%; stretches Ir–O"}, {"frequency_cm-1": 521, "symmetry": "B2g", "allowed_in": "Raman", "gruneisen_parameter": null, "slope_cm-1_per_GPa": null, "kinetic_energy_and_motion": "O 100%; stretches Ir–O"}, {"frequency_cm-1": 522, "symmetry": "Au", "allowed_in": "neither Raman nor infrared", "gruneisen_parameter": null, "slope_cm-1_per_GPa": null, "kinetic_energy_and_motion": "O 94%; stretches Ir–O"}, {"frequency_cm-1": 556, "symmetry": "B3g", "allowed_in": "Raman", "gruneisen_parameter": null, "slope_cm-1_per_GPa": null, "kinetic_energy_and_motion": "O 100%; stretches Ir–O"}, {"frequency_cm-1": 599, "symmetry": "B1g", "allowed_in": "Raman", "gruneisen_parameter": null, "slope_cm-1_per_GPa": null, "kinetic_energy_and_motion": "O 100%; stretches Ir–O"}, {"frequency_cm-1": 602, "symmetry": "Ag", "allowed_in": "Raman", "gruneisen_parameter": null, "slope_cm-1_per_GPa": null, "kinetic_energy_and_motion": "O 100%; stretches Ir–O"}, {"frequency_cm-1": 619, "symmetry": "B1u", "allowed_in": "infrared", "gruneisen_parameter": null, "slope_cm-1_per_GPa": null, "kinetic_energy_and_motion": "O 96%; stretches Ir–O"}, {"frequency_cm-1": 679, "symmetry": "B3g", "allowed_in": "Raman", "gruneisen_parameter": null, "slope_cm-1_per_GPa": null, "kinetic_energy_and_motion": "O 100%; stretches Ir–O"}], "bulk_modulus_GPa": 150, "percent_change_of_axes_for_1_percent_of_volume": {"a": 0.36, "b": 0.36, "c": 0.28}}, "ground_state": {"method": "r²SCAN", "program": "dft", "energy_above_hull_meV_per_atom": 32, "magnetic_order": "ferromagnetic", "kind_of_order_is_decided_in_this_method": false}, "notes_on_the_results": {"notes": ["If it's really a metal, free electrons largely hide the infrared lines.", "An imaginary frequency means that in r²SCAN the crystal would distort along that vibration. Moving the atoms along the vibration at 96i cm⁻¹ would lower the space group to Cmc2_1.", "No shift counts as a value, since the structure is unstable as calculated.", "Its harmonic spectrum, by frozen waves, has a mode of 141i cm⁻¹ at the zone-boundary point q = (1, 0, 0) ≡ (0, 1, 0), so the crystal may distort at 0 K, and all of this is for the undistorted structure. r²SCAN can invent an imaginary mode in a magnetic metal: in our test it gave a stable ferromagnet (hcp Co) a large one, in two programs.", "The remaining notes are on the crystal's structure and ground state.", "The crystal lies 32 meV per atom above another structure of this formula, one built by analogy with a form of Bi₃SbO₇, in space group P-1.", "The magnetic order is undecided, since the lowest states are too close to rank with confidence.", "Spin–orbit coupling takes the ground state's largest spin moment from 0.29 to 0.20 μB."]}, "run_times": {"this_property": ["r²SCAN relaxation in a fixed cell, 6 runs (22 atoms, 300 k-points, spin-polarised): from 43 s (2 steps) to 98 s (6 steps) on 16 vCPUs (AMD EPYC), summing to 7.0 min.", "r²SCAN finite-difference Γ-point phonons with their ground state, 3 runs (22 atoms, 300 k-points, spin-polarised): 36 to 45 min each on 16 vCPUs (AMD EPYC), summing to 2.0 h.", "Together these used 35 vCPU-hours."]}}